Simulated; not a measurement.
{"fragment": "Zn(C2H5)2", "formula": "ZnC4H10", "covered_by": "I*, 6 in the cell, or 5.3 a nm²", "face": "Mo(110)", "about": "Part of a network of reactions for the thermal atomic layer deposition of Mo on itself. The slab was cut from the crystal at rev-vdW-DF2's lattice (a = 3.149 Å), and is 6.7 Å thick, with its lowest 50% of atoms held. In rev-vdW-DF2's tests of this slab with Cl, CO and an adatom, a finer k-mesh than the energies' moved an energy of adsorption by up to 0.03 eV (1.5%), a wider cell (where the site was the same) by 0.02 eV (0.8%), and more held layers by 0.02 eV (0.9%), where the percentages are of those energies' mean size. ", "method": "Plane-wave PAW DFT in our DFT code. rev-vdW-DF2 made the structures and vibrations, from starts that learned potentials proposed, and r²SCAN+rVV10, optB88-vdW and RPBE are single points on those structures. optB88-vdW is close kin to rev-vdW-DF2, so their agreement shows little. RPBE has no dispersion, so it binds large fragments too weakly, to the slab and to each other. A star marks what is adsorbed. Energies are electronic, with no zero-point energy unless they say so. PET-MAD ran with D3 dispersion. The slab is Mo64, with its lowest 32 atoms held, in a cell of 1.12 nm² by 27.5 Å, with a dipole correction. Its k-mesh is 2×2 shifted for structures and 3×3 for energies, which are extrapolated from a Gaussian smearing of 0.2 eV. Each energy had a search for lower electronic states. rev-vdW-DF2's also tested for a magnet, and the other methods have spin only where it found one. In a bond or a structure the slab's atoms are marked (s) and the layer's (l), and z is from the slab's highest atom under the layer alone. Atoms count as bonded within 1.22 times the sum of their covalent radii plus 0.1 Å, and hollows of different stacking aren't told apart. Wavenumbers are with the slab held still, so by the reduced mass the stretch of a bond to one of its atoms is too low, by up to about half where that atom is much the lighter. The layer is held still too, so the stretch of a heavy atom's bond to one of its light atoms can be several times too low. The layer's copies are spectators, and whatever the equation names is added to them. Every structure has that same count, which stay whole on the slab but are arranged anew, and its energy is taken against the layer alone, as its own search arranged it, which needn't be the lowest way. What is added can squeeze the spectators into the rest of a small cell, which can cost more than on a wide face at this coverage. Only a metal atom that is added, bare or in a complex, may bond to spectators, and not if one of its ligands is their like. Any other bond to one counts as another species, and so as another step. Whether such a layer would form, or last at a process's temperature, isn't tested here.", "the_layer_alone_in_rev-vdW-DF2": {"copies_by_their_bonds": {"I to 3 Mo": 6}}, "known_errors": ["Against 9 binding energies of H, O and small molecules on Ru, Rh and Ir, derived from measurements, the mean absolute error was 0.33 eV (29% of the mean size) in rev-vdW-DF2, 0.49 (43%) in r²SCAN+rVV10, 0.33 (29%) in optB88-vdW and 0.29 (25%) in RPBE. In rev-vdW-DF2, all of them were too strong. RPBE's error is mostly that of NH₃ and two alkanes, which it binds too weakly or not at all. In rev-vdW-DF2, 7 differences between them of over 0.2 eV (0.61 on average) were 25% off, and 100% had the right sign. So rev-vdW-DF2 missed our pass mark (0.2 eV and 25%, with differences under 50% off and 85% right in sign). Trends between faces are barely tested. No measured case had a halogen, a precursor or a large ligand, or was on Mo or a compound.", "In all 26 whole reactions that were checked against tabulated enthalpies (of metal halides, carbonyls and RuO₄), all four methods put the way from the gaseous precursor to the film too far uphill, by a mean 1.6 to 1.9 eV a molecule (47% to 57% of the mean size). Their spread doesn't show this error, and how it's shared among the steps is unknown.", "That check is of clean faces. Among spectators only two values were checked, water's binding among O on Ru and CO's barrier to burning among O on Rh (with 0.44 of a layer, against the measured 0.5), and the mean absolute error was 0.18 eV (20% of the mean size) in rev-vdW-DF2, 0.33 (37%) in r²SCAN+rVV10, 0.18 (21%) in optB88-vdW and 0.27 (30%) in RPBE. These are too few for a pass.", "A lower arrangement may exist. A fragment that is no step's reactant has seldom had such a start.", "Of 161 random states and tops on covered faces, a search twice as long from another seed found one lower by over 0.1 eV for 29 (18%), by 1.12 eV at most, and only a higher one for 25. It found one for 1 of the 2 that had none.", "In 14 random cases with no spin in the narrower cells, VASP's r²SCAN+rVV10 gave the saddles' heights over their two ends within 0.008 eV of this program's on average (1.0% of their mean size), and 0.04 eV at worst."], "search": "The learned potential PET-MAD relaxed 56 starts, and then 32 changes to the lowest. The starts brought the free molecule down onto the layer or into a hole in it, or took its poses from the clean face, so a lower form may lie behind a barrier. Another learned potential relaxed the lowest again. DFT relaxed 4 of the proposed structures.", "reaction": "Zn(C2H5)2(g) → Zn(C2H5)2*", "its_energy_eV": {"covered": {"rev-vdW-DF2": -0.89, "r²SCAN+rVV10": -1.19, "optB88-vdW": -0.91, "RPBE": 0.96, "range": "2.15 eV, 218% of their mean size (0.30 eV without RPBE)", "signs": "differ, but only by RPBE's"}, "clean": {"rev-vdW-DF2": -1.69, "r²SCAN+rVV10": -2.01, "optB88-vdW": -1.71, "RPBE": -0.44}}, "rise_from_the_clean_face_eV": {"rev-vdW-DF2": 0.8, "r²SCAN+rVV10": 0.83, "optB88-vdW": 0.8, "RPBE": 1.4, "range": "0.60 eV, 63% of their mean size (0.03 eV without RPBE)", "signs": "agree"}, "entrance": "PET-MAD pressed the molecule through the layer onto the slab and lifted it off in several ways, and DFT relaxed only the highest point of the lowest one or two, with the height of its centre held and springs that keep its bonds from stretching far, which can raise it. A point whose layer then moved by over 0.8 Å is passed over, so the easiest way in may be lower. It lay 2.7 Å from the slab, and at -0.20 eV against the free molecule in rev-vdW-DF2. So no clear barrier over the gas was seen, but the potential may hide one further in.", "in_rev-vdW-DF2": {"bonded": "Zn to 3 Mo; C to 1 Mo", "bonded_on_the_clean_face": "Zn to 4 Mo; C to 1 Mo; H to 1 Mo", "bonds_to_the_slab_Å": {"Zn1–Mo(s)": [2.68, 2.69, 2.98], "C2–Mo(s)": [2.69]}, "own_bonds_Å": {"Zn1–C2": 2.07, "C2–C5": 1.54, "Zn1–C9": 2.01, "C9–C12": 1.53}, "bader_charge_e": -0.32, "bader_charges_e": {"Zn1": 0.42, "C2": -0.35, "C5": 0.03, "C9": -0.26, "C12": 0.03}, "work_function_eV": {"the_layer_alone": 4.17, "with_it": 4.11}, "wavenumbers_cm-1": "57 66 93 100 108 115 120 127 186 214 235 255 261 394 464 551 605 883 887 918 923 951 986 1108 1122 1201 1206 1344 1346 1350 1395 1433 1438 1441 1443 2753 2895 2897 2917 2954 2962 2971 2979 3001 3001", "to_the_nearest_spectators_Å": ["H10–I(l) 2.88", "H3–I(l) 2.92", "H3–I(l) 3.12"], "structure_Å": "Zn1 0.00 0.00 2.12; C2 -1.75 -0.98 2.64; H3 -2.27 -1.76 2.04; H4 -2.47 -0.15 2.72; C5 -1.47 -1.55 4.04; H6 -0.72 -2.35 4.03; H7 -2.39 -1.98 4.49; H8 -1.11 -0.77 4.73; C9 1.08 1.01 3.49; H10 1.63 1.83 3.01; H11 0.31 1.46 4.14; C12 2.04 0.12 4.28; H13 2.57 0.70 5.06; H14 2.81 -0.32 3.63; H15 1.52 -0.71 4.79; Mo(s) 1.58 -1.28 -0.05; Mo(s) 0.76 1.29 -0.11; Mo(s) -1.16 -1.23 0.03; I(l) 1.47 4.61 2.27; I(l) -1.89 -4.65 2.26; I(l) -5.38 -1.91 2.26"}, "doubts": ["Some of these results are doubtful; see the notes after them."], "notes_on_the_results": {"doubts": ["In rev-vdW-DF2 1 of 5 starts of Zn(C2H5)2* on the clean face didn't stay as they were. The lowest of those became Zn(C2H5)* + C2H5*, 0.85 eV below the given state, which may be short-lived.", "On PET-MAD 19 of 112 starts of Zn(C2H5)2* on the clean face broke up, so it may split as it lands. Its state is only the lowest that stayed whole."]}, "run_times": ["a search for a fragment's layers with the learned potential PET-MAD (74 atoms): 528 s on 16 vCPUs (AMD EPYC).", "anneals by molecular dynamics, and relaxations with a learned potential, and not DFT (70 atoms): 91 s on one shared H100.", "relaxations with a learned potential, and not DFT, 2 runs (70 to 85 atoms): 1 to 2 s each on one shared H100.", "rev-vdW-DF2 relaxation of a slab in our DFT code, 8 runs (70 to 85 atoms): 46 to 300 s each on 16 vCPUs (AMD EPYC, Intel Xeon).", "rev-vdW-DF2 single point on a slab in our DFT code, with a search for lower electronic states, 7 runs (70 to 85 atoms): 26 to 817 s each on 16 vCPUs (AMD EPYC, Intel Xeon).", "a search for a fragment's poses with the learned potential PET-MAD (79 atoms): 769 s on 16 vCPUs (AMD EPYC).", "a search for a fragment's poses among spectators with the learned potential PET-MAD (85 atoms): 613 s on 16 vCPUs (Intel Xeon).", "r²SCAN+rVV10 single point on a slab in our DFT code, with a search for lower electronic states, 4 runs (70 to 85 atoms): 209 to 719 s each on 16 vCPUs (AMD EPYC, Intel Xeon).", "optB88-vdW single point on a slab in our DFT code, with a search for lower electronic states, 4 runs (70 to 85 atoms): 52 to 245 s each on 16 vCPUs (AMD EPYC, Intel Xeon).", "RPBE single point on a slab in our DFT code, with a search for lower electronic states, 4 runs (70 to 85 atoms): 89 to 182 s each on 16 vCPUs (AMD EPYC, Intel Xeon).", "rev-vdW-DF2 force constants of an adsorbate by finite differences in our DFT code, 3 runs (85 atoms): 647 to 2,020 s each on 16 vCPUs (AMD EPYC, Intel Xeon).", "rev-vdW-DF2 relaxation with a molecule's height held in our DFT code, with the learned potential PET-MAD choosing the steps, 2 runs (85 atoms): 256 to 837 s each on 16 vCPUs (AMD EPYC, Intel Xeon)."]}